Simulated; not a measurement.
{"formula": "Na3Ca2PaO6", "space_group": "C2/m", "property": "band gap", "method": {"name": "HSE06, without phonons or spin–orbit coupling, but for the values that name the coupling", "program": "dft", "known_error": "In our three tests on gaps that end in an empty f level, HSE06 without spin–orbit coupling lay 0 to 1.1 eV above the measured optical gap."}, "notes": ["The change that spin–orbit coupling makes to the gap is from HSE06 made self-consistent with it.", "Coordinates of k are in the reciprocal axes of the conventional cell.", "The remaining notes are on the crystal's structure and ground state.", "Few compounds of Pa have been made, so a missing competing phase is likelier than usual."], "values": {"band_gap_eV": 5.45, "gap_type": "direct", "valence_top_at": "zone-boundary point k = (0, 1, 0.5)", "conduction_bottom_at": "zone-boundary point k = (0, 1, 0.5)", "least_direct_gap_eV": 5.45, "band_gap_with_spin_orbit_eV": 5.21, "least_direct_gap_with_spin_orbit_eV": 5.21}, "structure": {"cell": {"a": 5.944, "b": 10.291, "c": 5.83, "beta": 109.97}, "sites": [["Na", "2a", 0, 0, 0], ["Na", "4g", 0, 0.3283, 0], ["Ca", "4h", 0, 0.1665, 0.5], ["Pa", "2d", 0, 0.5, 0.5], ["O", "4i", 0.2609, 0, 0.7131], ["O", "8j", 0.2284, 0.344, 0.7179]], "relaxed_in": "r²SCAN", "starting_structure": "a calculated one from the Alexandria database"}, "ground_state": {"method": "r²SCAN", "program": "dft", "energy_above_hull_meV_per_atom": 0, "band_gap_eV": 3.89, "band_gap_with_spin_orbit_eV": 3.64, "magnetic_order": "none"}, "run_times": {"this_property": ["HSE06 single point with band energies, 2 runs (12 atoms): 18 s (3×3×3 k-mesh, bands at 1 k-point) and 40 s (36 k-points, bands at 3 k-points) on 16 vCPUs (AMD EPYC).", "HSE06+SOC single point with band energies (12 atoms, 3×3×3 k-mesh, bands at 1 k-point): 2.1 min on 16 vCPUs (AMD EPYC).", "Together these used 50 vCPU-minutes."]}}